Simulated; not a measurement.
{"property": "core-level binding energies and their shifts (XPS)", "surface": "Si₀.₅Ge₀.₅(100), with OH on each dimer's Si and H on its Ge, on alternate sides of the row", "species": "ClF3 (chlorine trifluoride), adsorbed whole. Its Cl is bonded to 1 H of the surface. It accepts 2 hydrogen bonds.", "structure_from": "r²SCAN+rVV10 in our DFT code relaxed it, after a search with a learned potential. It's the lowest structure found in which the adsorbate stays whole, but the search also met a lower product of a reaction. In that functional it lies at -0.85 eV from the clean slab and the free adsorbate.", "series": ["Core levels after adsorption of fluorinating gases on Si₀.₅Ge₀.₅(100), with OH on each dimer's Si and H on its Ge, on alternate sides of the row, changing the gas", "Core levels after adsorption of the compounds MF3 on Si₀.₅Ge₀.₅(100), with OH on each dimer's Si and H on its Ge, on alternate sides of the row, changing the central atom M", "Core levels after adsorption of ClF3 on the hydroxylated (100) faces of Si and Ge, changing the share of Ge", "Core levels after adsorption of ClF3 on Si₀.₅Ge₀.₅(100), changing how the surface is ended"], "slab": "The slab was cut from the bulk crystal, with 7 atomic layers and an H-capped back. The lowest 2 layers and their H are held. The best arrangements from annealing with the learned potential PET-MAD-S were at most 0.01 eV lower in DFT. Here its cell has 28 Si, 28 Ge, 24 H, 4 O, Cl and 3 F in all, on 1.22 nm², which makes 0.82 of the added species per nm². The alloy is one random arrangement, with each layer half Ge and every dimer Si–Ge, whereas Ge gathers at a real face.", "definition": "A binding energy is the energy that takes one electron out of that atom's core shell, with the other electrons relaxed and the nuclei held, as in the main line of an X-ray photoelectron spectrum (XPS). It counts from the clean face's vacuum level, with the substrate's own lines held where they are on the clean face, as spectra are aligned in practice. A measured spectrum counts from the sample's Fermi level, and so lies several eV lower, so it's the distances between the lines here, the substrate's included, that compare with one. A shift is this line less the other, so that a positive one is a higher binding energy. Its initial-state part is the change in the depth of the shell's Kohn–Sham level without a hole, and its final-state part is the rest, which is negative where the hole is better screened. Satellites, multiplets and vibrations are left out.", "method": "Plane-wave PAW DFT in VASP 6.6.1, in r²SCAN, HSE06 and PBEsol, all on that one structure, with a cutoff of 450 eV, real-space projectors, Gaussian smearing of 0.05 eV, a shifted 2×2 mesh, and the Coulomb kernel cut off across the vacuum. The PAW files are Si_GW, Ge_d, H, O, Cl_GW and F. Each energy is the difference of two self-consistent total energies, with and without the hole (ΔSCF). The hole is spherical and has no spin, and the rest of the core is frozen. The runs have no spin. The electron leaves the slab. Our own classical correction turns the thin slab, with a hole in every cell, into a thick solid with one hole. It treats the hole as a charge in a layered dielectric (after Komsa and Pasquarello, Phys. Rev. Lett. 110, 095505, 2013), whose permittivity is the slab's own answer to a field in r²SCAN. With a hole the bands' fillings are held, with few or no empty bands, so VASP's warnings of too few bands and of their order are expected. The energy is minimised until a step gains under 3 meV, or for at most 16 steps (twice, if those still gain over 30), in PBEsol from the ground state's orbitals, and then in each other functional from the last one's. That aims at the state which grows out of the ground state, though where the hole pulls an empty level down, electrons can drift into it. Ge's 3d shell is in the valence, so a hole in its 3p shell stands in for one in 3d. HSE06 took one point of that mesh, plus r²SCAN's change from there to the whole mesh. Charges are Bader's, from critic2, and count the hole's own. They're only a rough guide to a shift, since a hole makes its atom's basin swell, and the border between two atoms of one element moves easily. So a species' gain of Bader electrons overstates what the hole draws from the slab, most of all where its atom is bonded to the surface. A bond here is a distance within about 0.4 Å of the sum of two covalent radii.", "scale": "The calculation gives only differences, so each functional is made to match one measured line of each element, which no shift depends on: Cl 2p3/2 at 207.39 eV in HCl gas (as given by Beach, 1985); F 1s at 694.31 eV in HF gas (as given by Beach, 1985); Ge 3d5/2 at 36.85 eV in GeH4 gas (our estimate from the unresolved doublet's 36.9 eV in Perry and Jolly, 1973, on a later calibration); Si 2p3/2 at 107.1 eV in SiH4 gas (our estimate from the 107.3 eV that Ozaki et al., 2016 give for Si 2p, which we take for the doublet's centre).", "known_errors": "Our lab check was on bare and ended faces of Si, Ge, diamond and SiC, small organic molecules on Si and Ge, and bare III–V faces. r²SCAN missed 31 measured shifts between two lines of one element in one sample by 0.12 eV on average, or 25% of their mean size (HSE06 by 0.12 eV and PBEsol by 0.14 eV), and by 0.6 at most, and had the right sign in 24 of the 25 of 0.2 eV or more. It missed 6 distances between lines of unlike elements by 0.17 eV on average, or 0.06% (HSE06 by 0.16 eV and PBEsol by 0.24 eV), and by 0.3 at most. In a change of those from one species or surface to another it missed by 0.23 eV, or 25% of the changes' mean size. That met our own marks. On the molecules by which we chose the PAW files, r²SCAN's shifts differed on average from those of all-electron PySCF, whose whole core relaxes, by 0.09 eV for Cl (3%; 7 molecules; 0.03 eV in the final-state part alone), 0.03 eV for F (3%; 8 molecules; 0.01 eV in the final-state part alone), 0.04 eV for Ge (1%; 5 molecules; 0.10 eV in the final-state part alone) and 0.18 eV for Si (7%; 6 molecules; 0.11 eV in the final-state part alone). In tests on a few insulators and semiconductors, a line moved by 0.03 eV on average and 0.16 at most with the holes twice as far apart, at the same coverage (21 holes, in PBEsol); by 0.03 eV on average and 0.10 at most with a thicker slab (9 holes, in PBEsol); by 0.01 eV on average and 0.08 at most with a finer k-mesh (15 holes, in PBEsol); by 0.03 eV on average and 0.13 at most with a cutoff of 600 eV and exact projectors (9 holes, in r²SCAN). Between our thin slabs of one compound, the distance of the substrate's own lines from each other varies by up to about 0.4 eV (0.7 in SrTiO₃). No shift of a surface species from a free molecule was checked against measurements, and such a one also has the error of the face's vacuum level. The lines are for this coverage, and include the field of the species in the other cells. In three PBEsol tests outside metals, a quarter of the coverage moved a line by 0.14 to 0.37 eV, or 14 to 27% of the species' change to the vacuum level. A line also depends on its structure: bonds 0.02 Å shorter moved one molecule's Hf 4f by 0.22 eV.", "substrate": {"about": "Its own lines are of a hole on one atom near the clean slab's middle, which is only 6 Å under its outermost atoms, moved by their initial-state shifts to the mean of that element's atoms there.", "binding_energy_eV": {"Si 2p3/2": {"r²SCAN": 103.64, "HSE06": 103.74, "PBEsol": 103.76}, "Ge 3d5/2": {"r²SCAN": 33.32, "HSE06": 33.42, "PBEsol": 33.37}}, "standard_deviation_of_those_atoms'_levels_in_r²SCAN_eV": {"Si": 0.15, "Ge": 0.1}, "electronic_permittivity_in_the_slab's_middle_in_r²SCAN": 13.4, "change_of_the_vacuum_level_from_the_clean_face's_in_r²SCAN_eV": 1.28}, "lines": [{"line": "Cl 2p3/2", "atom": "Cl1", "which_is": "Cl in ClF3, bonded to H and 3 F", "atoms_like_it_with_itself": 1, "bond_lengths_ang": {"H": [1.61], "F": [1.79, 1.81, 1.81]}, "height_over_the_clean_face's_outermost_heavy_atom_ang": 1.4, "doubt": "Its energy was slow to settle, probably as electrons drifted into a level that the hole pulls down. So every functional's value may include some or all of that transfer, and a measured line may be split, or lie higher. ", "binding_energy_eV": {"r²SCAN": 206.32, "HSE06": 206.89, "PBEsol": 206.19}, "shifts": [{"from": "free ClF3's Cl bonded to 3 F", "eV": {"r²SCAN": -6.47, "HSE06": -6.23, "PBEsol": -6.39}, "initial-state_part_in_r²SCAN_eV": -2.24, "final-state_part_in_r²SCAN_eV": -4.23}], "in_r²SCAN": {"bader_charge_without_and_with_the_hole_e": [0.94, 0.9], "species'_gain_of_bader_electrons_with_the_hole": 0.62, "correction_for_the_hole's_images_already_included_eV": 2.39}}, {"line": "F 1s", "atom": "F2", "which_is": "F in ClF3, bonded to Cl", "atoms_like_it_with_itself": 3, "bond_lengths_ang": {"Cl": [1.81]}, "hydrogen_bonds": ["accepted from O, 1.77 Å from the H"], "height_over_the_clean_face's_outermost_heavy_atom_ang": 1.4, "doubt": "Its energy was slow to settle, probably as electrons drifted into a level that the hole pulls down. So every functional's value may include some or all of that transfer, and a measured line may be split, or lie higher. ", "binding_energy_eV": {"r²SCAN": 688.24, "HSE06": 688.21, "PBEsol": 688.32}, "shifts": [{"from": "free ClF3's F bonded to Cl (the mean of 3 such atoms, at 693.16 eV in r²SCAN, which lie from 692.35 to 694.77)", "eV": {"r²SCAN": -4.92, "HSE06": -4.9, "PBEsol": -4.85}, "initial-state_part_in_r²SCAN_eV": -2.16, "final-state_part_in_r²SCAN_eV": -2.76}], "in_r²SCAN": {"bader_charge_without_and_with_the_hole_e": [-0.52, 0.04], "species'_gain_of_bader_electrons_with_the_hole": 0.36, "range_of_the_like_atoms'_initial-state_shifts_from_this_one_eV": [-0.31, 0.04], "correction_for_the_hole's_images_already_included_eV": 2.7}}], "agreement_of_the_functionals": {"shifts_whose_sign_they_agree_on": 2, "shifts_whose_sign_they_disagree_on": 0, "their_mean_span": "0.16 eV, or 3% of the shifts' mean size"}, "structure": {"about": "In Å, with z along the outward normal. The atoms with lines are numbered, and the rest of the species and the slab's nearest atoms follow.", "cell_ang": [[11.067, 0.0, 0.0], [0.0, 11.067, 0.0], [0.0, 0.0, 24.0]], "atoms": ["Cl1 0.00 0.00 0.00", "F2 1.81 0.05 0.08", "H 0.12 0.46 -1.54", "F -1.79 -0.01 -0.25", "F -0.16 -0.42 1.73", "Ge 0.52 0.03 -3.12", "H -2.43 -1.45 -0.90", "H 2.38 -1.46 -0.66", "O -2.80 -2.23 -1.35", "O 2.45 -2.17 -1.32", "Si 1.45 1.96 -4.16", "Si 2.22 -1.73 -2.88", "Si -1.41 -0.89 -4.19"]}, "run_times": ["the ground state of a slab in VASP, in PBEsol and then r²SCAN, with its answer to a field (88 atoms): 2,648 s on 16 vCPUs (Intel Xeon).", "the ground state of a slab in VASP, in PBEsol and then r²SCAN and then HSE06 (88 atoms): 1,794 s on 16 vCPUs (AMD EPYC).", "a core hole of a slab in VASP, in PBEsol and then r²SCAN, 2 runs (88 atoms): 812 to 836 s each on 16 vCPUs (AMD EPYC, Intel Xeon).", "a core hole of a slab in VASP, in PBEsol and then r²SCAN and then HSE06, 2 runs (88 atoms): 1,086 to 1,193 s each on 16 vCPUs (AMD EPYC)."]}